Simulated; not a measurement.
{"formula": "Cs3RbCd2Br8", "space_group": "P-3m1", "property": "relaxed structure and formation energy", "method": {"name": "r²SCAN+rVV10", "program": "dft"}, "notes": ["A learned potential took the relaxation's first steps, and DFT finished it. No distortion of lower symmetry was looked for, except any that an order of spins or orbitals brings, so the crystal may be unstable against one.", "The hull is built from a list of measured and predicted phases of these elements, in the same method. Most of those were relaxed by a learned potential and then loosely by DFT, which in a few left the potential's cell as it was.", "A label such as Cs1 counts that element's sites, in the structure's order.", "The formation energy is relative to bcc Cs, bcc Rb, hcp Cd and solid Br₂.", "Our list of phases has no other structure of this formula, so none was compared.", "The gap of a halide in r²SCAN+rVV10 is typically 25 to 35% too narrow, by our tests."], "structure": {"cell": {"a": 8.068, "c": 10.328}, "sites": [["Cs", "1a", 0, 0, 0], ["Cs", "2d", "1/3", "2/3", 0.3998], ["Rb", "1b", 0, 0, 0.5], ["Cd", "2d", "1/3", "2/3", 0.8246], ["Br", "2d", "1/3", "2/3", 0.0688], ["Br", "6i", 0.1683, 0.8317, 0.7064]], "relaxed_in": "r²SCAN+rVV10", "before_relaxation": {"source": "a calculated one from the Alexandria database", "space_group": "P-3m1", "cell": {"a": 8.515, "c": 10.384}, "sites": [["Cs", "1a", 0, 0, 0], ["Cs", "2d", "1/3", "2/3", 0.3941], ["Rb", "1b", 0, 0, 0.5], ["Cd", "2d", "1/3", "2/3", 0.8113], ["Br", "2d", "1/3", "2/3", 0.0582], ["Br", "6i", 0.1715, 0.8285, 0.7015]]}}, "values": {"formation_energy_eV_per_atom": -1.564, "energy_above_hull_meV_per_atom": 86, "cohesive_energy_eV_per_atom": 2.83, "band_gap_eV": 4.03, "gap_is_direct": true, "least_direct_gap_eV": 4.03, "density_g_per_cm3": 3.85, "volume_Å3_per_atom": 41.58, "magnetic_order": "none", "dimensions_of_bonding": 3, "is_polar": false, "nearest_neighbours_Å": {"Cd–Br": 2.52, "Rb–Br": 3.17, "Cs–Br": 3.42}, "neighbours": {"Cs1": "6 Br at 3.84 Å", "Cs2": "10 Br (1 at 3.42, 3 at 3.92 and 6 at 4.18 Å)", "Rb": "6 Br at 3.17 Å [RbBr₆ octahedron, angles 80 to 100°]", "Cd": "4 Br (1 at 2.52 and 3 at 2.61 Å) [CdBr₄ tetrahedron, angles 100 to 118°]", "Br1": "1 Cd at 2.52 Å and 1 Cs at 3.42 Å", "Br2": "1 Cd at 2.61 Å, 1 Rb at 3.17 Å and 4 Cs (1 at 3.84, 1 at 3.92 and 2 at 4.18 Å)"}, "lowest_mixture_of_other_formulas": [{"formula": "CsCdBr3", "space_group": "P6_3/mmc", "share_of_atoms": 0.625, "formation_energy_eV_per_atom": -1.498, "structure_is_from": "the Materials Project"}, {"formula": "Rb4CdBr6", "space_group": "R-3c", "share_of_atoms": 0.196, "formation_energy_eV_per_atom": -1.758, "structure_is_from": "the Materials Project"}, {"formula": "CsBr", "space_group": "Pm-3m", "share_of_atoms": 0.179, "formation_energy_eV_per_atom": -2.06, "structure_is_from": "the Materials Project"}], "energy_above_that_mixture_meV_per_atom": 86}, "notes_on_the_results": {"notes": ["No moments survive from a start with parallel spins.", "The band gap is direct, at Γ."], "on_the_method": {"known_error": "On compounds with a large volume per atom in our tests, it missed measured formation enthalpies by 0.06 eV per atom and volumes by 1.7% on average. Its competing phases and elements may have used any of our builds. Put on one zero, their energies agreed within 0.13 meV per atom in nine of ten, but about one magnetic run in fifty ended in another state."}}, "run_times": {"relaxation_and_ground_state": ["The learned potential PET-MAD, first guess at the structure, which DFT may not use (14 atoms): 10 s on 4 vCPUs (AMD EPYC).", "r²SCAN+rVV10 single point (14 atoms, 18 k-points, spin-polarised): 28 s on 4 vCPUs (Intel Xeon).", "r²SCAN+rVV10 relaxation, 2 runs (14 atoms): 11 s (100 k-points, 2 steps) and 14 s (18 k-points, 7 steps) on 16 vCPUs (Intel Xeon).", "r²SCAN+rVV10 single point with band energies (14 atoms, 18 k-points, bands at 35 k-points): 6 s on 16 vCPUs (AMD EPYC).", "r²SCAN+rVV10 single point with band energies (14 atoms, 18 k-points, bands at 4 k-points): 26 s on 4 vCPUs (Intel Xeon).", "Together these used 13 vCPU-minutes."]}}